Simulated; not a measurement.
{"formula": "Sc3Pd4Cd", "space_group": "R-3m", "property": "Bader charges", "method": {"name": "r²SCAN, with Bader's analysis of the density", "program": "our DFT code", "known_error": "In our tests on over 100 crystals, our DFT code's and VASP's mean charges of an element differed by 0.01 e in the median, and by about 0.3 e at most, in perchlorates, where our DFT code's match a calculation with all the electrons."}, "notes": ["Sites are numbered by element in the order of the structure's list, and are given only where an element's atoms differ by 0.05 e or more.", "A Bader charge is not an oxidation state: in a salt it's usually smaller, and in an alloy it also counts how the atoms share the space.", "Our own script averages the atoms' charges, and gives any maximum of the density on a bond between two like atoms of a non-metal or metalloid to those atoms.", "Electrons between the atoms, as in an electride, count as an atom's unless the density has a maximum there."], "structure": {"cell": {"a": 4.635, "c": 22.627}, "sites": [["Sc", "3a", 0, 0, 0], ["Sc", "6c", 0, 0, 0.2454], ["Pd", "6c", 0, 0, 0.1196], ["Pd", "6c", 0, 0, 0.3711], ["Cd", "3b", 0, 0, 0.5]], "relaxed_in": "r²SCAN", "starting_structure": "a calculated one from the Alexandria database"}, "values": {"mean_charges_e": {"Sc": 1.62, "Pd": -1.24, "Cd": 0.1}, "charges_of_unlike_sites_e": {"Pd1": -1.17, "Pd2": -1.31}, "mean_basin_volumes_Å3": {"Sc": 10.6, "Pd": 22.6, "Cd": 18.0}}, "ground_state": {"method": "r²SCAN", "program": "our DFT code", "energy_above_hull_meV_per_atom": 0, "magnetic_order": "none"}, "run_times": {"this_property": ["Our DFT code, r²SCAN single point with Bader charges (8 atoms, 784 k-points): 24 s on 4 vCPUs (Intel Xeon)."]}}